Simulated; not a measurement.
{"formula": "SrYPd4In2", "space_group": "P-6m2", "property": "electric field gradients and quadrupole couplings", "method": {"name": "r²SCAN", "program": "our DFT code", "known_error": "In our tests on 74 crystals, 83 quadrupole couplings of various elements lay typically 10% from the measured ones, and within 25% four times in five, though small ones can be far off."}, "notes": ["The gradients are for atoms at rest. Vzz is the tensor's principal value of largest size. A coupling is the size of eQVzz/h, for the isotope's tabulated quadrupole moment Q (Stone, IAEA, INDC(NDS)-0833, 2021). A site's number counts its element's sites in the structure's order.", "Spin–orbit coupling is left out, which can move the gradients at and beside In. In our tests it moved some heavy elements' by next to nothing, and Bi's in Bi₂Se₃ by over half."], "caution": "Some of these results are doubtful; see the notes after them.", "structure": {"cell": {"a": 4.601, "c": 9.477}, "sites": [["Sr", "1a", 0, 0, 0], ["Y", "1d", "1/3", "2/3", 0.5], ["Pd", "2g", 0, 0, 0.3442], ["Pd", "2h", "1/3", "2/3", 0.1986], ["In", "2i", "2/3", "1/3", 0.2643]], "relaxed_in": "r²SCAN", "starting_structure": "a calculated one from the Open Quantum Materials Database"}, "values": {"sites": {"Sr": {"Vzz_1e21_V_per_m2": -6.54, "asymmetry": 0.0, "isotope": "87Sr", "quadrupole_coupling_size_MHz": 48.2, "highest_NQR_line_MHz": 8.03}, "Y": {"Vzz_1e21_V_per_m2": -5.08, "asymmetry": 0.0}, "Pd1": {"Vzz_1e21_V_per_m2": -1.72, "asymmetry": 0.0, "isotope": "105Pd", "quadrupole_coupling_size_MHz": 27.4, "highest_NQR_line_MHz": 8.23}, "Pd2": {"Vzz_1e21_V_per_m2": 8.28, "asymmetry": 0.0, "isotope": "105Pd", "quadrupole_coupling_size_MHz": 132, "highest_NQR_line_MHz": 39.6}, "In": {"Vzz_1e21_V_per_m2": 18.5, "asymmetry": 0.0, "Vzz_axis": "along c", "isotope": "115In", "quadrupole_coupling_size_MHz": 345, "highest_NQR_line_MHz": 57.5}}}, "ground_state": {"method": "r²SCAN", "program": "our DFT code", "energy_above_hull_meV_per_atom": 21, "magnetic_order": "none"}, "notes_on_the_results": {"notes": ["By Löwdin's projections, In's p orbital along the axis of Vzz holds 0.64 electrons, and the two across it 0.79 each on average. These counts move charge from anions to cations, so they compare only between sites with like neighbours, and to about 0.03 electron. In our tests an imbalance of under 0.2 electron followed the gradient poorly.", "The gradient at Pd1 and Pd2 is what is left of large parts that cancel. In our repeats of gradients over 0.3 × 10²¹ V/m² that passed our other checks, our DFT code's and VASP's sizes differed by over a quarter at 3 of 36 sites of Pd and 12 of 55 of Pt.", "At Sr, Y, Pd1 and Pd2, a coarser mesh of k-points may change the gradient by up to a quarter, or by 0.04 × 10²¹ V/m² where it is small."]}, "run_times": {"this_property": ["Our DFT code, r²SCAN single point with electric field gradients (8 atoms, 2,916 k-points): 19 s on 16 vCPUs (AMD EPYC).", "Our DFT code, r²SCAN single point with electric field gradients (8 atoms, 1,372 k-points): 35 s on 4 vCPUs (AMD EPYC).", "Our DFT code, r²SCAN single point (8 atoms, 726 k-points): 35 s on 4 vCPUs (AMD EPYC).", "Together these used 9.7 vCPU-minutes."]}}